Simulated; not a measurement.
{"subject": "Diffusion of Ni along the Σ3 (112)[1-10] symmetric tilt boundary of Rh (fcc)", "series": ["Solutes and the host's own atoms diffusing along the Σ3 (112)[1-10] symmetric tilt boundary of Rh (fcc), in which the moving element changes", "Diffusion of Ni along grain boundaries of Rh (fcc), in which the boundary changes", "Diffusion of Ni along the Σ3 (112)[1-10] symmetric tilt boundary of metals, in which the host changes"], "method": "Plane-wave PAW r²SCAN, at a cutoff of 480 eV, with no spin–orbit coupling, zero-point energy, tunnelling or entropy. The periodic cell has 128 sites and one defect, 8.5 Å from its images. Its size is fixed, as are the atoms at its second boundary, 12.6 Å away. The perfect crystal's cell has 108 sites, and meshes that are about as dense. A learned potential proposed the defect's forms and the hops between them, some of several atoms at once, within about 4.5 Å of the boundary. An optimiser of ours then relaxed on r²SCAN's forces the forms that might be lowest, and the forms and saddles of the lowest routes, aiming at 0.03 eV/Å, on 5 k-points and with a Gaussian smearing of 0.25 eV. It passed by those of the host's hops that the potential, corrected by the case's DFT results, put about 0.3 eV or more under their route's top. Hops in which atoms pass from site to site in a ring round the cell were left out. Each relaxed hop was traced from end to end, in steps that move no atom by more than about 1 Å, so a short one may have no points but its ends and its top. No frequencies were calculated. Each energy is a single point on 33 k-points, with a search for lower electronic states, extrapolated from a smearing of 0.15 eV. There the program solves a few k-points and interpolates to the rest, and the search's trials take a coarser mesh. The other methods are such single points on r²SCAN's deciding structures, on 33 k-points, scaled to their own volume of Rh: PBEsol (360 eV, lengths × 0.9943) and RPBE (360 eV, lengths × 1.0142). Lengths, charges and moments are r²SCAN's. A route is a chain of hops that carries Ni on without end, at least partly along the named direction, and its migration barrier is its highest point over that defect's lowest form. A guest and its vacancy or extra atom travel together, within about half the cell's width, so routes on which they part are left out. Each activation energy counts from the lowest state in its own cell, so where the boundary binds the mover it can have a higher one than the crystal and still carry more. An activation energy adds the cost of forming that defect from the lowest state of Ni in the same cell, with the host's atoms taken from or given to the perfect crystal.", "known_errors": "In random cases without a gap, a second search, twice as hard and on another potential, changed the easiest direction's value by 0.03 eV on average (2% of the mean value), and by over 0.1 eV in 4 of 32, and the other direction's by 0.02 eV on average (1% of the mean value), and by over 0.1 eV in 3 of 32. In tests, mostly of metals' grain boundaries, a new search in a cell of about twice the area changed the easiest direction's value by 0.15 eV on average (8% of the mean value), and by over 0.1 eV in 7 of 12, and the other direction's by 0.13 eV on average (6% of the mean value), and by over 0.1 eV in 3 of 11. One ordered boundary or interface at 0 K isn't a real one, which is more disordered and has many routes.", "lab_check": "This sort missed its lab check, of activation energies in metals. Differences between guests in one metal were off by 0.41 eV, or 148% of their measured size. Differences between metals' self-diffusion were off by 0.50 eV, or 54% of their measured size. Most guests' measurements are of the triple product, which includes segregation, and were compared with the route's top over the guest in the perfect crystal. The median of three of our higher-energy boundaries stood for a polycrystal. Each was taken in its easiest direction, though a real polycrystal needs the harder ones too.", "clean_boundary": {"method": "r²SCAN", "crystal": "fcc", "sigma": 3, "disorientation_deg": 60.0, "energy_J_m2": 0.969, "excess_volume_A": 0.21, "work_of_separation_J_m2": 4.25, "roomiest_hole_radius_A": 2.03, "roomiest_hole_radius_in_the_bulk_A": 1.9, "repeat_in_coincidence_cells": 1, "found_by": "A search of 2,551 trials on interatomic potentials, ranked by the learned PET-MAD, varied the grains' slide, the boundary's number of atoms and its repeat, at the crystal's composition. r²SCAN relaxed the lowest candidates, and this is the lowest of those that ended soundly, or the simplest that ties with it."}, "in_the_perfect_crystal": [{"defect": "Ni on a site", "searched": {"PET-MAD": {"starts": 5, "forms": 1}, "r²SCAN": {"forms": 1}}, "forms": [{"form": "A", "Ni": {"neighbours_A": {"Rh": [2.67, 2.67, 2.67, 2.67, 2.67, 2.67, 2.67, 2.67, 2.67, 2.67, 2.67, 2.67]}, "next_atom_beyond_those_A": 3.79, "Voronoi_volume_A3": 13.4, "from_the_nearest_Rh_site_A": 0.0, "Bader_charge_e": 0.26, "moment_muB": 0.87}, "over_the_lowest_form_eV": {"r²SCAN": 0.0}}], "lowest_form_over_the_lowest_state_of_Ni_here_eV": {"r²SCAN": 0.0, "PBEsol": 0.0, "RPBE": 0.0}}, {"defect": "Ni in place of Rh, with one Rh vacancy", "searched": {"PET-MAD": {"starts": 20, "forms": 4, "paths": 9}, "r²SCAN": {"forms": 4, "paths": 2}}, "forms": [{"form": "A", "Ni": {"neighbours_A": {"Rh": [2.66, 2.66, 2.66, 2.67, 2.67, 2.67, 2.67, 2.67, 2.67, 2.67, 2.69, 2.69]}, "next_atom_beyond_those_A": 3.79, "Voronoi_volume_A3": 13.5, "from_the_nearest_Rh_site_A": 0.0, "Bader_charge_e": 0.25, "moment_muB": 0.81}, "emptiest_Rh_site_before_it_was_emptied": {"neighbours_A": {"Rh": [2.69, 2.69, 2.69, 2.69, 2.69, 2.69, 2.69, 2.69, 2.69, 2.69, 2.69, 2.69]}, "next_atom_beyond_those_A": 3.8, "Voronoi_volume_A3": 13.7}, "nearest_atom_to_that_site_now_A": 2.64, "Ni_to_that_A": 4.65, "over_the_lowest_form_eV": {"r²SCAN": 0.0}}, {"form": "B", "Ni": {"neighbours_A": {"Rh": [2.66, 2.66, 2.66, 2.66, 2.67, 2.67, 2.67, 2.67, 2.67, 2.67, 2.69, 2.69]}, "next_atom_beyond_those_A": 3.79, "Voronoi_volume_A3": 13.5, "from_the_nearest_Rh_site_A": 0.01, "Bader_charge_e": 0.28, "moment_muB": 0.91}, "emptiest_Rh_site_before_it_was_emptied": {"neighbours_A": {"Rh": [2.69, 2.69, 2.69, 2.69, 2.69, 2.69, 2.69, 2.69, 2.69, 2.69, 2.69, 2.69]}, "next_atom_beyond_those_A": 3.8, "Voronoi_volume_A3": 13.7}, "nearest_atom_to_that_site_now_A": 2.64, "Ni_to_that_A": 5.36, "over_the_lowest_form_eV": {"r²SCAN": 0.01}}, {"form": "C", "Ni": {"neighbours_A": {"Rh": [2.63, 2.63, 2.63, 2.63, 2.65, 2.65, 2.68, 2.68, 2.68, 2.68, 2.71]}, "next_atom_beyond_those_A": 3.74, "Voronoi_volume_A3": 14.3, "from_the_nearest_Rh_site_A": 0.03, "Bader_charge_e": 0.25, "moment_muB": 0.79}, "emptiest_Rh_site_before_it_was_emptied": {"neighbours_A": {"Rh": [2.69, 2.69, 2.69, 2.69, 2.69, 2.69, 2.69, 2.69, 2.69, 2.69, 2.69, 2.69]}, "next_atom_beyond_those_A": 3.8, "Voronoi_volume_A3": 13.7}, "nearest_atom_to_that_site_now_A": 2.63, "Ni_to_that_A": 2.65, "over_the_lowest_form_eV": {"r²SCAN": 0.05}}], "lowest_form_over_the_lowest_state_of_Ni_here_eV": {"r²SCAN": 1.8, "PBEsol": 2.03, "RPBE": 1.68}, "main_hops": [{"hop": 1, "between_forms": ["C", "C"], "atoms_that_move_A": [["Ni", 2.62]], "Ni_at_the_top": {"neighbours_A": {"Rh": [2.41, 2.41, 2.41, 2.41, 2.91, 2.91, 2.91, 2.91]}, "next_atom_beyond_those_A": 3.53, "Voronoi_volume_A3": 16.7, "Bader_charge_e": 0.37, "moment_muB": 1.08}, "top_over_its_two_ends_eV": {"r²SCAN": [1.12, 1.12]}, "top_over_the_lowest_form_eV": {"r²SCAN": 1.16}}, {"hop": 2, "between_forms": ["C", "C"], "atoms_that_move_A": [["Rh", 2.58]], "Rh_at_the_top": {"neighbours_A": {"Ni": [2.38], "Rh": [2.44, 2.47, 2.54, 2.78, 2.78, 3.04, 3.04]}, "next_atom_beyond_those_A": 3.4, "Voronoi_volume_A3": 17.1, "Bader_charge_e": 0.05, "moment_muB": 0.38}, "top_over_its_two_ends_eV": {"r²SCAN": [1.59, 1.59]}, "top_over_the_lowest_form_eV": {"r²SCAN": 1.63}}], "lowest_route_in_any_direction": {"hops_in_a_repeat": 4, "repeat_A": 2.69, "highest_hop": 2, "migration_barrier_eV": {"r²SCAN": 1.63, "PBEsol": 1.74, "RPBE": 1.52}}}, {"defect": "Ni as an interstitial, or on a site beside an interstitial Rh atom", "not_calculated": "The learned potential put this defect's forms, and any routes that it found, over 1 eV above another's."}], "at_the_boundary": [{"defect": "Ni on a site", "searched": {"PET-MAD": {"starts": 22, "forms": 6}, "r²SCAN": {"forms": 5}}, "forms": [{"form": "A", "Ni": {"height_A": 1.38, "neighbours_A": {"Rh": [2.55, 2.55, 2.61, 2.61, 2.61, 2.61, 2.62, 2.63, 2.63, 2.7, 2.7]}, "next_atom_beyond_those_A": 3.66, "Voronoi_volume_A3": 13.3, "from_the_nearest_Rh_site_A": 0.04, "Bader_charge_e": 0.21, "moment_muB": 0.67}, "over_the_lowest_form_eV": {"r²SCAN": 0.0}}, {"form": "B", "Ni": {"height_A": 3.66, "neighbours_A": {"Rh": [2.63, 2.63, 2.64, 2.64, 2.64, 2.64, 2.64, 2.69, 2.69, 2.69, 2.69, 2.78]}, "next_atom_beyond_those_A": 3.71, "Voronoi_volume_A3": 13.4, "from_the_nearest_Rh_site_A": 0.01, "Bader_charge_e": 0.25, "moment_muB": 0.79}, "over_the_lowest_form_eV": {"r²SCAN": 0.05}}], "lowest_form_over_the_lowest_state_of_Ni_here_eV": {"r²SCAN": 0.0, "PBEsol": 0.0, "RPBE": 0.0}}, {"defect": "Ni in place of Rh, with one Rh vacancy", "searched": {"PET-MAD": {"starts": 148, "forms": 127, "paths": 313}, "r²SCAN": {"forms": 15, "paths": 8, "further_tops_looked_at": 8}}, "forms": [{"form": "A", "Ni": {"height_A": 1.42, "neighbours_A": {"Rh": [2.5, 2.52, 2.53, 2.56, 2.56, 2.6, 2.61, 2.61, 2.61, 2.66]}, "next_atom_beyond_those_A": 3.59, "Voronoi_volume_A3": 13.3, "from_the_nearest_Rh_site_A": 0.11, "Bader_charge_e": 0.17, "moment_muB": 0.5}, "emptiest_Rh_site_before_it_was_emptied": {"height_A": 1.35, "neighbours_A": {"Rh": [2.59, 2.59, 2.64, 2.64, 2.64, 2.66, 2.66, 2.67, 2.67, 2.69, 2.69]}, "next_atom_beyond_those_A": 3.71, "Voronoi_volume_A3": 13.8}, "nearest_atom_to_that_site_now_A": 2.41, "Ni_to_that_A": 2.73, "over_the_lowest_form_eV": {"r²SCAN": 0.0}}, {"form": "B", "Ni": {"height_A": 1.4, "neighbours_A": {"Rh": [2.53, 2.54, 2.59, 2.6, 2.61, 2.61, 2.61, 2.64, 2.65, 2.7, 2.74]}, "next_atom_beyond_those_A": 3.65, "Voronoi_volume_A3": 13.2, "from_the_nearest_Rh_site_A": 0.06, "Bader_charge_e": 0.2, "moment_muB": 0.64}, "emptiest_Rh_site_before_it_was_emptied": {"height_A": 3.65, "neighbours_A": {"Rh": [2.66, 2.66, 2.66, 2.66, 2.67, 2.67, 2.67, 2.69, 2.69, 2.71, 2.71, 2.77]}, "next_atom_beyond_those_A": 3.73, "Voronoi_volume_A3": 13.7}, "nearest_atom_to_that_site_now_A": 2.54, "Ni_to_that_A": 4.62, "over_the_lowest_form_eV": {"r²SCAN": 0.03}}, {"form": "C", "Ni": {"height_A": 1.37, "neighbours_A": {"Rh": [2.56, 2.56, 2.6, 2.6, 2.61, 2.61, 2.63, 2.63, 2.63, 2.69, 2.72]}, "next_atom_beyond_those_A": 3.66, "Voronoi_volume_A3": 13.3, "from_the_nearest_Rh_site_A": 0.02, "Bader_charge_e": 0.2, "moment_muB": 0.63}, "emptiest_Rh_site_before_it_was_emptied": {"height_A": 0.53, "neighbours_A": {"Rh": [2.59, 2.59, 2.64, 2.64, 2.65, 2.65, 2.66, 2.69, 2.69, 2.72]}, "next_atom_beyond_those_A": 3.46, "Voronoi_volume_A3": 14.6}, "nearest_atom_to_that_site_now_A": 2.49, "Ni_to_that_A": 4.64, "over_the_lowest_form_eV": {"r²SCAN": 0.07}}, {"form": "D", "Ni": {"height_A": 0.55, "neighbours_A": {"Rh": [2.55, 2.56, 2.59, 2.59, 2.61, 2.65, 2.65, 2.65, 2.69]}, "next_atom_beyond_those_A": 3.32, "Voronoi_volume_A3": 15.2, "from_the_nearest_Rh_site_A": 0.08, "Bader_charge_e": 0.23, "moment_muB": 0.71}, "emptiest_Rh_site_before_it_was_emptied": {"height_A": 1.35, "neighbours_A": {"Rh": [2.59, 2.59, 2.64, 2.64, 2.64, 2.66, 2.66, 2.67, 2.67, 2.69, 2.69]}, "next_atom_beyond_those_A": 3.71, "Voronoi_volume_A3": 13.8}, "nearest_atom_to_that_site_now_A": 2.48, "Ni_to_that_A": 2.58, "over_the_lowest_form_eV": {"r²SCAN": 0.18}}, {"form": "E", "Ni": {"height_A": 1.36, "neighbours_A": {"Rh": [2.56, 2.56, 2.58, 2.59, 2.6, 2.62, 2.64, 2.65, 2.68, 2.7]}, "next_atom_beyond_those_A": 3.69, "Voronoi_volume_A3": 14.7, "from_the_nearest_Rh_site_A": 0.03, "Bader_charge_e": 0.21, "moment_muB": 0.67}, "emptiest_Rh_site_before_it_was_emptied": {"height_A": 0.53, "neighbours_A": {"Rh": [2.59, 2.59, 2.64, 2.64, 2.65, 2.65, 2.66, 2.69, 2.69, 2.72]}, "next_atom_beyond_those_A": 3.46, "Voronoi_volume_A3": 14.6}, "nearest_atom_to_that_site_now_A": 2.49, "Ni_to_that_A": 2.62, "over_the_lowest_form_eV": {"r²SCAN": 0.18}}, {"form": "F", "Ni": {"height_A": 1.34, "neighbours_A": {"Rh": [2.51, 2.6, 2.61, 2.61, 2.62, 2.62, 2.63, 2.65, 2.65, 2.7]}, "next_atom_beyond_those_A": 3.68, "Voronoi_volume_A3": 14.8, "from_the_nearest_Rh_site_A": 0.06, "Bader_charge_e": 0.21, "moment_muB": 0.68}, "emptiest_Rh_site_before_it_was_emptied": {"height_A": 0.53, "neighbours_A": {"Rh": [2.59, 2.59, 2.64, 2.64, 2.65, 2.65, 2.66, 2.69, 2.69, 2.72]}, "next_atom_beyond_those_A": 3.46, "Voronoi_volume_A3": 14.6}, "nearest_atom_to_that_site_now_A": 2.5, "Ni_to_that_A": 2.55, "over_the_lowest_form_eV": {"r²SCAN": 0.19}}, {"form": "G", "Ni": {"height_A": 0.48, "neighbours_A": {"Rh": [2.5, 2.59, 2.59, 2.62, 2.64, 2.65, 2.67, 2.67, 2.7]}, "next_atom_beyond_those_A": 3.29, "Voronoi_volume_A3": 15.3, "from_the_nearest_Rh_site_A": 0.08, "Bader_charge_e": 0.22, "moment_muB": 0.67}, "emptiest_Rh_site_before_it_was_emptied": {"height_A": 1.35, "neighbours_A": {"Rh": [2.59, 2.59, 2.64, 2.64, 2.64, 2.66, 2.66, 2.67, 2.67, 2.69, 2.69]}, "next_atom_beyond_those_A": 3.71, "Voronoi_volume_A3": 13.8}, "nearest_atom_to_that_site_now_A": 2.45, "Ni_to_that_A": 2.51, "over_the_lowest_form_eV": {"r²SCAN": 0.21}}, {"form": "H", "Ni": {"height_A": 0.52, "neighbours_A": {"Rh": [2.54, 2.54, 2.61, 2.61, 2.63, 2.63, 2.64, 2.66, 2.68, 2.68]}, "next_atom_beyond_those_A": 3.42, "Voronoi_volume_A3": 14.0, "from_the_nearest_Rh_site_A": 0.02, "Bader_charge_e": 0.19, "moment_muB": 0.63}, "emptiest_Rh_site_before_it_was_emptied": {"height_A": 0.53, "neighbours_A": {"Rh": [2.59, 2.59, 2.64, 2.64, 2.65, 2.65, 2.66, 2.69, 2.69, 2.72]}, "next_atom_beyond_those_A": 3.46, "Voronoi_volume_A3": 14.6}, "nearest_atom_to_that_site_now_A": 2.5, "Ni_to_that_A": 3.47, "over_the_lowest_form_eV": {"r²SCAN": 0.23}}], "lowest_form_over_the_lowest_state_of_Ni_here_eV": {"r²SCAN": 1.53, "PBEsol": 1.66, "RPBE": 1.4}, "main_hops": [{"hop": 1, "between_forms": ["E", "D"], "atoms_that_move_A": [["Ni", 2.56]], "Ni_at_the_top": {"height_A": 0.52, "neighbours_A": {"Rh": [2.39, 2.47, 2.48, 2.61, 2.61, 2.86, 2.96]}, "next_atom_beyond_those_A": 3.07, "Voronoi_volume_A3": 16.9, "Bader_charge_e": 0.33, "moment_muB": 1.01}, "top_over_its_two_ends_eV": {"r²SCAN": [0.59, 0.59]}, "top_over_the_lowest_form_eV": {"r²SCAN": 0.77}}, {"hop": 2, "between_forms": ["F", "G"], "atoms_that_move_A": [["Ni", 2.47]], "Ni_at_the_top": {"height_A": 0.27, "neighbours_A": {"Rh": [2.36, 2.44, 2.48, 2.64, 2.68, 2.92]}, "next_atom_beyond_those_A": 3.17, "Voronoi_volume_A3": 17.2, "Bader_charge_e": 0.33, "moment_muB": 1.0}, "top_over_its_two_ends_eV": {"r²SCAN": [0.73, 0.71]}, "top_over_the_lowest_form_eV": {"r²SCAN": 0.92}}, {"hop": 3, "between_forms": ["one that isn't listed", "G"], "atoms_that_move_A": [["Rh", 2.32]], "Rh_at_the_top": {"height_A": 0.2, "neighbours_A": {"Ni": [2.33], "Rh": [2.57, 2.6, 2.7, 2.71, 2.91, 3.02, 3.04]}, "next_atom_beyond_those_A": 3.1, "Voronoi_volume_A3": 17.3, "Bader_charge_e": 0.01, "moment_muB": 0.47}, "top_over_the_lowest_form_eV": {"r²SCAN": 0.92}}, {"hop": 4, "between_forms": ["H", "G"], "atoms_that_move_A": [["Rh", 2.45]], "Rh_at_the_top": {"height_A": 0.39, "neighbours_A": {"Rh": [2.47, 2.49, 2.52, 2.71, 2.77, 3.03], "Ni": [2.52]}, "next_atom_beyond_those_A": 3.11, "Voronoi_volume_A3": 17.0, "Bader_charge_e": 0.02, "moment_muB": 0.38}, "top_over_its_two_ends_eV": {"r²SCAN": [0.76, 0.77]}, "top_over_the_lowest_form_eV": {"r²SCAN": 0.99}}], "lowest_route_along_[1-10]": {"hops_in_a_repeat": 12, "repeat_A": {"[1-10]": 2.69, "[11-1]": 0.0}, "highest_hop": 4, "migration_barrier_eV": {"r²SCAN": 0.99, "PBEsol": 1.09, "RPBE": 0.91}}, "lowest_route_along_[11-1]": {"hops_in_a_repeat": 12, "repeat_A": {"[1-10]": 0.0, "[11-1]": 6.58}, "highest_hop": 3, "migration_barrier_eV": {"r²SCAN": 0.92, "PBEsol": 1.09, "RPBE": 0.89}}}, {"defect": "Ni as an interstitial, or on a site beside an interstitial Rh atom", "searched": {"PET-MAD": {"starts": 138, "forms": 28, "paths": 337}, "r²SCAN": {"forms": 7, "paths": 8, "further_tops_looked_at": 8}}, "forms": [{"form": "A", "Ni": {"height_A": 0.47, "neighbours_A": {"Rh": [2.24, 2.29, 2.29, 2.35, 2.35, 2.46, 2.46, 2.57]}, "next_atom_beyond_those_A": 3.06, "Voronoi_volume_A3": 11.2, "from_the_nearest_Rh_site_A": 1.99, "Bader_charge_e": 0.15, "moment_muB": 0.39}, "over_the_lowest_form_eV": {"r²SCAN": 0.0}}, {"form": "B", "Ni": {"height_A": 0.33, "neighbours_A": {"Rh": [2.43, 2.46, 2.53, 2.54, 2.57, 2.64, 2.74, 2.8, 2.83, 2.83]}, "next_atom_beyond_those_A": 3.07, "Voronoi_volume_A3": 14.1, "from_the_nearest_Rh_site_A": 0.4, "Bader_charge_e": 0.24, "moment_muB": 0.72}, "Rh_atom_farthest_off_a_site": {"height_A": 0.6, "neighbours_A": {"Rh": [2.29, 2.35, 2.41, 2.48, 2.53, 2.57, 2.72, 2.78], "Ni": [2.43]}, "next_atom_beyond_those_A": 3.14, "Voronoi_volume_A3": 12.3, "from_the_nearest_Rh_site_A": 1.82}, "Ni_to_that_A": 2.43, "host_atoms_well_off_their_sites": 1, "over_the_lowest_form_eV": {"r²SCAN": 1.21}}, {"form": "C", "Ni": {"height_A": 0.46, "neighbours_A": {"Rh": [2.48, 2.53, 2.54, 2.55, 2.6, 2.62, 2.63, 2.68, 2.7, 2.88]}, "next_atom_beyond_those_A": 3.41, "Voronoi_volume_A3": 14.0, "from_the_nearest_Rh_site_A": 0.12, "Bader_charge_e": 0.23, "moment_muB": 0.79}, "Rh_atom_farthest_off_a_site": {"height_A": 0.23, "neighbours_A": {"Rh": [2.31, 2.41, 2.42, 2.42, 2.48, 2.55, 2.57, 2.65]}, "next_atom_beyond_those_A": 3.1, "Voronoi_volume_A3": 12.7, "from_the_nearest_Rh_site_A": 1.83}, "Ni_to_that_A": 4.17, "host_atoms_well_off_their_sites": 1, "over_the_lowest_form_eV": {"r²SCAN": 1.34}}], "lowest_form_over_the_lowest_state_of_Ni_here_eV": {"r²SCAN": 1.51, "PBEsol": 1.65, "RPBE": 1.45}, "main_hops": [{"hop": 1, "between_forms": ["A", "A"], "atoms_that_move_A": [["Ni", 2.69]], "Ni_at_the_top": {"height_A": 0.18, "neighbours_A": {"Rh": [2.19, 2.22, 2.34, 2.34, 2.38]}, "next_atom_beyond_those_A": 2.94, "Voronoi_volume_A3": 13.1, "Bader_charge_e": 0.22, "moment_muB": 0.0}, "top_over_its_two_ends_eV": {"r²SCAN": [1.02, 1.02]}, "top_over_the_lowest_form_eV": {"r²SCAN": 1.02}}, {"hop": 2, "between_forms": ["C", "A"], "atoms_that_move_A": [["Rh", 2.73], ["Rh", 2.62], ["Ni", 2.49], ["Rh", 2.15]], "Ni_at_the_top": {"height_A": 0.71, "neighbours_A": {"Rh": [2.43, 2.46, 2.54, 2.54, 2.57, 2.59, 2.61, 2.69, 2.71, 2.75]}, "next_atom_beyond_those_A": 3.18, "Voronoi_volume_A3": 13.3, "Bader_charge_e": 0.21, "moment_muB": 0.48}, "top_over_its_two_ends_eV": {"r²SCAN": [0.29, 1.63]}, "top_over_the_lowest_form_eV": {"r²SCAN": 1.63}}, {"hop": 3, "between_forms": ["C", "B"], "atoms_that_move_A": [["Rh", 1.78], ["Rh", 1.66]], "Rh_at_the_top": {"height_A": 0.64, "neighbours_A": {"Rh": [2.31, 2.35, 2.35, 2.54, 2.58, 2.67], "Ni": [2.4]}, "next_atom_beyond_those_A": 2.96, "Voronoi_volume_A3": 13.1, "Bader_charge_e": -0.04, "moment_muB": 0.14}, "top_over_its_two_ends_eV": {"r²SCAN": [0.38, 0.51]}, "top_over_the_lowest_form_eV": {"r²SCAN": 1.73}}], "lowest_route_along_[1-10]": {"hops_in_a_repeat": 1, "repeat_A": {"[1-10]": 2.69, "[11-1]": 0.0}, "highest_hop": 1, "migration_barrier_eV": {"r²SCAN": 1.02, "PBEsol": 1.08, "RPBE": 0.92}}, "lowest_route_along_[11-1]": {"hops_in_a_repeat": 6, "repeat_A": {"[1-10]": 5.38, "[11-1]": 6.58}, "highest_hop": 3, "migration_barrier_eV": {"r²SCAN": 1.73, "PBEsol": 1.83, "RPBE": 1.5}}}], "result": {"in the perfect crystal": {"carried_in_r²SCAN_by": "Ni in place of Rh, with one Rh vacancy", "activation_energy_eV": {"r²SCAN": 3.43, "PBEsol": 3.77, "RPBE": 3.19}}, "along [1-10]": {"carried_in_r²SCAN_by": "Ni in place of Rh, with one Rh vacancy", "activation_energy_eV": {"r²SCAN": 2.51, "PBEsol": 2.73, "RPBE": 2.31}}, "along [11-1]": {"carried_in_r²SCAN_by": "Ni in place of Rh, with one Rh vacancy", "activation_energy_eV": {"r²SCAN": 2.45, "PBEsol": 2.75, "RPBE": 2.29}}, "segregation_energy_eV_negative_if_bound": {"r²SCAN": -0.13, "PBEsol": -0.18, "RPBE": -0.13}, "easiest_top_over_the_lowest_state_in_the_perfect_crystal_eV": {"r²SCAN": 2.32, "PBEsol": 2.55, "RPBE": 2.16}, "easiest_direction_less_the_perfect_crystal_eV": {"r²SCAN": -0.99, "PBEsol": -1.04, "RPBE": -0.9}, "agreement": "The methods agree on the sign. In r²SCAN, PBEsol and RPBE the activation energy is lower along the boundary. They span 0.14 eV, or 13% of the largest.", "with_the_segregation_energy_counted": {"about": "That difference plus the segregation energy is the change in the activation energy of the flux of Ni, while it's dilute and in equilibrium with the perfect crystal. A strongly bound one soon fills its sites, and then gains less.", "easiest_direction_less_the_perfect_crystal_eV": {"r²SCAN": -1.11, "PBEsol": -1.22, "RPBE": -1.04}, "agreement": "The methods agree on the sign. In r²SCAN, PBEsol and RPBE that flux has a lower activation energy along the boundary. They span 0.18 eV, or 15% of the largest."}, "log10_rates": {"about": "The common logarithm of (kT/h) exp(−E/kT), per second, with that activation energy as E. The prefactor is assumed, and entropies and correlation are left out, so it may be off by a few powers of ten.", "at_100_C": {"easiest direction": {"r²SCAN": -20.2, "PBEsol": -24.0, "RPBE": -18.0, "spread": 6.0}, "perfect crystal": {"r²SCAN": -33.4, "PBEsol": -38.0, "RPBE": -30.2, "spread": 7.8}}, "at_400_C": {"easiest direction": {"r²SCAN": -5.2, "PBEsol": -7.3, "RPBE": -4.0, "spread": 3.3}, "perfect crystal": {"r²SCAN": -12.5, "PBEsol": -15.1, "RPBE": -10.7, "spread": 4.4}}}}, "structures": {"of": "Ni in place of Rh, with one Rh vacancy, at the boundary, relaxed in r²SCAN", "cell_A": [[5.3749, 6.5829, 0.0], [-5.3749, 6.5829, 0.0], [0.0, 0.0, 25.2378]], "boundary_at_z_A": 12.62, "symbols": "Rh Rh Rh Rh Rh Rh Rh Rh Rh Rh Rh Rh Rh Rh Rh Rh Rh Rh Rh Rh Rh Rh Rh Rh Rh Rh Rh Rh Rh Rh Rh Rh Rh Rh Rh Rh Rh Rh Rh Rh Rh Rh Rh Rh Rh Rh Rh Rh Rh Rh Rh Rh Rh Rh Rh Rh Rh Rh Rh Rh Rh Rh Rh Rh Rh Rh Rh Rh Rh Rh Rh Rh Rh Rh Rh Rh Rh Rh Rh Rh Rh Rh Rh Rh Rh Rh Rh Rh Rh Rh Rh Rh Rh Rh Rh Rh Rh Rh Rh Rh Rh Rh Rh Rh Rh Rh Rh Rh Rh Rh Rh Rh Rh Rh Rh Rh Rh Rh Rh Rh Rh Rh Rh Rh Rh Rh Ni", "lowest_form_A": [[-2.02, 8.16, 0.53], [-0.67, 12.62, 1.35], [-2.02, 10.4, 1.97], [-2.02, 7.1, 23.27], [-0.67, 9.33, 23.89], [-2.02, 11.45, 24.7], [0.67, 1.58, 0.53], [2.02, 6.04, 1.35], [0.67, 3.81, 1.97], [0.67, 0.52, 23.27], [2.02, 2.74, 23.89], [0.67, 4.87, 24.7], [0.67, 8.16, 0.53], [2.02, 12.62, 1.35], [0.67, 10.4, 1.97], [0.67, 7.1, 23.27], [2.02, 9.33, 23.89], [0.67, 11.45, 24.7], [3.36, 8.16, 0.53], [4.7, 12.62, 1.35], [3.36, 10.4, 1.97], [3.36, 7.1, 23.27], [4.7, 9.33, 23.89], [3.36, 11.45, 24.7], [-0.67, 8.23, 2.83], [-2.02, 12.61, 3.66], [-0.68, 10.43, 4.36], [-2.02, 8.24, 5.16], [-0.67, 12.64, 5.98], [-2.02, 10.43, 6.69], [-0.68, 8.25, 7.49], [-2.02, 12.64, 8.33], [-0.67, 10.46, 8.99], [-2.03, 8.27, 9.84], [-0.68, 12.69, 10.7], [-0.68, 8.4, 12.09], [-0.7, 11.51, 13.11], [-2.03, 7.08, 13.86], [-0.67, 9.29, 14.59], [-2.03, 11.46, 15.38], [-0.68, 7.09, 16.19], [-2.02, 9.28, 16.94], [-0.68, 11.48, 17.73], [-2.02, 7.09, 18.53], [-0.67, 9.3, 19.27], [-2.02, 11.5, 20.07], [-0.67, 7.11, 20.88], [-2.02, 9.3, 21.58], [-0.67, 11.51, 22.41], [2.02, 1.65, 2.82], [0.67, 6.03, 3.66], [2.01, 3.84, 4.34], [0.67, 1.66, 5.17], [2.01, 6.05, 5.98], [0.68, 3.85, 6.7], [2.01, 1.67, 7.49], [0.68, 6.04, 8.34], [2.01, 3.86, 9.06], [0.67, 1.7, 9.85], [2.0, 6.04, 10.68], [2.0, 1.99, 12.08], [1.98, 4.86, 13.02], [0.67, 0.51, 13.86], [2.01, 2.7, 14.6], [0.67, 4.88, 15.37], [2.01, 0.51, 16.21], [0.67, 2.7, 16.94], [2.01, 4.9, 17.74], [0.67, 0.51, 18.54], [2.01, 2.72, 19.27], [0.67, 4.91, 20.07], [2.01, 0.52, 20.88], [0.67, 2.71, 21.58], [2.01, 4.93, 22.41], [2.02, 8.24, 2.83], [0.67, 12.61, 3.66], [2.02, 10.43, 4.36], [0.67, 8.24, 5.17], [2.02, 12.64, 5.98], [0.67, 10.44, 6.69], [2.02, 8.24, 7.49], [0.68, 12.66, 8.33], [2.02, 10.46, 8.97], [0.67, 8.24, 9.82], [2.01, 12.74, 10.74], [0.68, 10.45, 11.24], [2.01, 8.34, 12.09], [2.01, 11.53, 13.14], [0.66, 7.04, 13.87], [2.01, 9.3, 14.58], [0.66, 11.47, 15.4], [2.01, 7.08, 16.19], [0.67, 9.28, 16.93], [2.02, 11.48, 17.73], [0.67, 7.09, 18.52], [2.01, 9.3, 19.27], [0.67, 11.5, 20.06], [2.01, 7.1, 20.88], [0.67, 9.3, 21.58], [2.02, 11.51, 22.41], [4.7, 8.23, 2.82], [3.36, 12.61, 3.66], [4.71, 10.42, 4.35], [3.36, 8.24, 5.16], [4.7, 12.63, 5.98], [3.37, 10.44, 6.69], [4.71, 8.25, 7.49], [3.36, 12.65, 8.34], [4.72, 10.45, 9.04], [3.37, 8.25, 9.83], [4.72, 12.66, 10.69], [3.34, 10.45, 11.24], [4.72, 8.45, 12.08], [4.74, 11.48, 13.07], [3.36, 7.06, 13.87], [4.7, 9.29, 14.59], [3.37, 11.47, 15.39], [4.7, 7.09, 16.2], [3.36, 9.28, 16.93], [4.7, 11.48, 17.73], [3.36, 7.09, 18.53], [4.7, 9.3, 19.27], [3.36, 11.5, 20.06], [4.7, 7.1, 20.88], [3.36, 9.3, 21.58], [4.7, 11.51, 22.41], [-1.97, 10.48, 11.2]], "top_of_the_easiest_route_A": [[-2.02, 8.16, 0.53], [-0.67, 12.62, 1.35], [-2.02, 10.4, 1.97], [-2.02, 7.1, 23.27], [-0.67, 9.33, 23.89], [-2.02, 11.45, 24.7], [0.67, 1.58, 0.53], [2.02, 6.04, 1.35], [0.67, 3.81, 1.97], [0.67, 0.52, 23.27], [2.02, 2.74, 23.89], [0.67, 4.87, 24.7], [0.67, 8.16, 0.53], [2.02, 12.62, 1.35], [0.67, 10.4, 1.97], [0.67, 7.1, 23.27], [2.02, 9.33, 23.89], [0.67, 11.45, 24.7], [3.36, 8.16, 0.53], [4.7, 12.62, 1.35], [3.36, 10.4, 1.97], [3.36, 7.1, 23.27], [4.7, 9.33, 23.89], [3.36, 11.45, 24.7], [-0.67, 8.22, 2.83], [-2.01, 12.6, 3.66], [-0.67, 10.41, 4.35], [-2.01, 8.22, 5.17], [-0.67, 12.6, 5.97], [-2.01, 10.4, 6.71], [-0.67, 8.2, 7.51], [-2.0, 12.59, 8.31], [-0.67, 10.4, 9.04], [-2.0, 8.18, 9.89], [-0.67, 12.61, 10.68], [-2.03, 10.28, 11.38], [-0.7, 11.59, 13.15], [-2.43, 7.46, 12.82], [-0.73, 9.3, 14.5], [-2.04, 11.51, 15.42], [-0.71, 7.14, 16.18], [-2.03, 9.31, 16.91], [-0.68, 11.52, 17.75], [-2.03, 7.12, 18.54], [-0.69, 9.33, 19.26], [-2.02, 11.52, 20.07], [-0.68, 7.12, 20.89], [-2.02, 9.31, 21.58], [-0.68, 11.52, 22.41], [2.02, 1.64, 2.82], [0.68, 6.02, 3.66], [2.02, 3.82, 4.35], [0.69, 1.63, 5.18], [2.02, 6.02, 5.97], [0.69, 3.82, 6.7], [2.03, 1.62, 7.51], [0.68, 6.01, 8.31], [2.03, 3.81, 9.06], [0.69, 1.61, 9.86], [2.04, 6.01, 10.68], [0.67, 3.78, 11.35], [2.0, 5.01, 13.15], [0.65, 0.56, 13.94], [2.01, 2.74, 14.56], [0.65, 4.94, 15.4], [2.01, 0.55, 16.19], [0.66, 2.75, 16.91], [2.0, 4.94, 17.75], [0.67, 0.55, 18.54], [2.0, 2.74, 19.26], [0.66, 4.94, 20.08], [2.01, 0.54, 20.89], [0.67, 2.73, 21.58], [2.01, 4.94, 22.41], [2.02, 8.22, 2.83], [0.68, 12.6, 3.66], [2.02, 10.4, 4.36], [0.68, 8.22, 5.18], [2.02, 12.6, 5.98], [0.68, 10.4, 6.7], [2.03, 8.21, 7.49], [0.69, 12.6, 8.32], [2.03, 10.42, 9.01], [0.72, 8.21, 9.81], [2.03, 12.65, 10.69], [0.7, 10.41, 11.3], [2.06, 8.28, 12.08], [1.99, 11.64, 13.17], [0.66, 7.14, 13.94], [2.0, 9.37, 14.56], [0.64, 11.51, 15.41], [1.99, 7.14, 16.24], [0.65, 9.33, 16.91], [2.0, 11.52, 17.75], [0.65, 7.13, 18.54], [2.0, 9.33, 19.26], [0.66, 11.52, 20.08], [2.0, 7.13, 20.87], [0.66, 9.31, 21.58], [2.01, 11.52, 22.42], [4.71, 8.22, 2.82], [3.36, 12.6, 3.66], [4.71, 10.41, 4.35], [3.38, 8.22, 5.18], [4.71, 12.6, 5.97], [3.37, 10.4, 6.69], [4.72, 8.21, 7.5], [3.37, 12.6, 8.31], [4.72, 10.42, 9.02], [3.38, 8.21, 9.81], [4.72, 12.65, 10.69], [3.37, 10.41, 11.31], [4.72, 8.28, 12.08], [4.65, 11.71, 13.17], [3.35, 7.13, 13.96], [4.68, 9.39, 14.53], [3.34, 11.54, 15.42], [4.69, 7.15, 16.24], [3.34, 9.34, 16.92], [4.69, 11.52, 17.75], [3.35, 7.14, 18.53], [4.7, 9.33, 19.26], [3.35, 11.52, 20.07], [4.7, 7.13, 20.87], [3.35, 9.31, 21.58], [4.7, 11.52, 22.42], [-0.43, 8.35, 12.04]]}, "run_times": ["search for forms and paths on the learned potential PET-MAD, 21 runs (107 to 129 atoms): 1 to 816 s each on 8 vCPUs (AMD EPYC, AMD EPYC 9755, Intel Xeon).", "search for forms and paths on the learned potential PET-MAD, 4 runs (127 to 129 atoms): 36 to 1,856 s each on 16 vCPUs (AMD EPYC, AMD EPYC 9755, Intel Xeon).", "force constants on the learned potential PET-MAD, from which DFT's optimiser starts, 29 runs (127 to 129 atoms): 33 to 116 s each on 8 vCPUs (AMD EPYC, AMD EPYC 9755, Intel Xeon).", "r²SCAN relaxations of forms, paths and saddles in the DFT code, 33 runs (127 to 129 atoms): 23 to 167 s each on one H100.", "r²SCAN single point, with a search for lower electronic states, in the DFT code, 28 runs (107 to 129 atoms): 32 to 61 s each on one H100.", "PBEsol stresses of the perfect crystal, for its lattice, in the DFT code (1 atoms): 6 s on 16 vCPUs (AMD EPYC).", "PBEsol single point, with a search for lower electronic states, in the DFT code, 14 runs (107 to 129 atoms): 19 to 36 s each on one H100.", "RPBE stresses of the perfect crystal, for its lattice, in the DFT code (1 atoms): 5 s on 16 vCPUs (AMD EPYC).", "RPBE single point, with a search for lower electronic states, in the DFT code, 14 runs (107 to 129 atoms): 21 to 48 s each on one H100.", "PBEsol single point, with a search for lower electronic states, in the DFT code (128 atoms): 24 s on one H200.", "RPBE single point, with a search for lower electronic states, in the DFT code (128 atoms): 21 s on one H200.", "r²SCAN relaxations of forms, paths and saddles in the DFT code (108 atoms): 452 s on 16 vCPUs (Intel Xeon 6975P-C).", "r²SCAN relaxations of forms, paths and saddles in the DFT code, 5 runs (107 atoms): 897 to 2,401 s each on 8 vCPUs (AMD EPYC 9755).", "PBEsol single point, with a search for lower electronic states, in the DFT code (108 atoms): 139 s on 8 vCPUs (AMD EPYC).", "RPBE single point, with a search for lower electronic states, in the DFT code (108 atoms): 259 s on 8 vCPUs (AMD EPYC)."]}